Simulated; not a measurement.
{"formula": "Rb2SnF6", "space_group": "P-3m1", "property": "relaxed structure and formation energy", "method": {"name": "r²SCAN", "program": "dft", "known_error": "On oxides and halides in our tests, it missed measured formation enthalpies by 0.07 eV per atom and volumes by 1% on average. Its competing phases and elements may have used any of our builds. Put on one zero, their energies agreed within 0.13 meV per atom in nine of ten, but about one magnetic run in fifty ended in another state."}, "notes": ["A learned potential took the relaxation's first steps, and DFT finished it. No distortion of lower symmetry was looked for, except any that an order of spins or orbitals brings, so the crystal may be unstable against one.", "The values with spin–orbit coupling rest on a further run, with no atom moved. All the others leave it out.", "The hull is built from a list of measured and predicted phases of these elements, in the same method. Most of those were relaxed by a learned potential and then loosely by DFT, which in a few left the potential's cell as it was.", "The formation energy is relative to bcc Rb, grey Sn and F₂ molecules.", "The relaxed crystal is itself among the listed phases, one from the Materials Project.", "The gap of a halide in r²SCAN is typically 25 to 35% too narrow, by our tests."], "structure": {"cell": {"a": 6.044, "c": 4.785}, "sites": [["Rb", "2d", "1/3", "2/3", 0.3001], ["Sn", "1a", 0, 0, 0], ["F", "6i", 0.1578, 0.8422, 0.7732]], "relaxed_in": "r²SCAN", "before_relaxation": {"source": "a calculated one from the Materials Project", "space_group": "P-3m1", "cell": {"a": 6.031, "c": 4.786}, "sites": [["Rb", "2d", "1/3", "2/3", 0.302], ["Sn", "1a", 0, 0, 0], ["F", "6i", 0.1586, 0.8414, 0.7721]]}}, "values": {"formation_energy_eV_per_atom": -3.0, "energy_above_hull_meV_per_atom": 0, "cohesive_energy_eV_per_atom": 4.11, "band_gap_eV": 6.5, "gap_is_direct": false, "least_direct_gap_eV": 6.52, "density_g_per_cm3": 4.43, "volume_Å3_per_atom": 16.82, "magnetic_order": "none", "formation_energy_with_spin_orbit_eV_per_atom": -2.997, "band_gap_with_spin_orbit_eV": 6.5, "least_direct_gap_with_spin_orbit_eV": 6.51, "dimensions_of_bonding": 3, "is_polar": false, "nearest_neighbours_Å": {"Sn–F": 1.98, "Rb–F": 2.92}, "neighbours": {"Rb": "12 F (3 at 2.92, 6 at 3.04 and 3 at 3.12 Å) [RbF₁₂ anticuboctahedron]", "Sn": "6 F at 1.98 Å [SnF₆ octahedron]", "F": "1 Sn at 1.98 Å and 4 Rb (1 at 2.92, 2 at 3.04 and 1 at 3.12 Å)"}, "shortest_distances_of_other_pairs_Å": {"Rb–Sn": 3.77, "Rb–Rb": 3.98}, "lowest_mixture_of_other_formulas": [{"formula": "Rb3SnF7", "space_group": "P4/mbm", "share_of_atoms": 0.611, "formation_energy_eV_per_atom": -2.96, "structure_is_by_analogy": true}, {"formula": "RbSnF5", "space_group": "C2/c", "share_of_atoms": 0.389, "formation_energy_eV_per_atom": -2.88, "structure_is_by_analogy": true}], "energy_above_that_mixture_meV_per_atom": -71}, "notes_on_the_results": {"notes": ["Learned potentials relaxed some other structures of this formula and put them higher, and DFT didn't calculate them, so one may still be lower. The nearest are in space groups P6_3mc, Fm-3m and P4_2/mnm, and are estimated to lie about 20, 40 and 45 meV per atom higher.", "No moments survive from a start with parallel spins.", "The band gap is indirect, from a point near k = (0, 0.2, 0.32) to Γ. The least direct gap lies at Γ. Here k is in the reciprocal axes of the conventional cell."]}, "run_times": {"relaxation_and_ground_state": ["r²SCAN single point, 3 runs (9 atoms): from 3 s (48 k-points) to 6 s (80 k-points, spin-polarised) on 4 vCPUs, summing to 13 s.", "r²SCAN relaxation (9 atoms, 80 k-points, 5 steps): 8 s on 4 vCPUs (Intel Xeon).", "r²SCAN single point with band energies, 2 runs (9 atoms, 80 k-points): 4 s (bands at 27 k-points) and 6 s (bands at 69 k-points) on 4 vCPUs (AMD EPYC).", "r²SCAN+SOC single point with band energies (9 atoms, 48 k-points, bands at 10 k-points): 6 s on 4 vCPUs (AMD EPYC).", "Together these used 2.5 vCPU-minutes."]}}